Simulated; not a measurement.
{"formula": "HfZrO4", "space_group": "P-4m2", "property": "vacancy", "of": {"defect": "Hf vacancy", "charge": 0}, "method": {"name": "r²SCAN supercell, relaxed in a fixed cell", "program": "dft", "known_error": "In 25 pure metals the vacancy's energy was 0.3 eV from the measured one on average and up to 1.1 eV off, and five vacancies other than O's in compounds with a gap were 0.2 to 1.1 eV too low; no alloy or metallic compound was checked, and of magnetic compounds only two oxides, whose O vacancies were 0.3 and 0.9 eV too high."}, "notes": ["Those differ slightly, which adds to the error of any difference between the runs, and can by itself fail a check.", "It is in a supercell of 96 atoms that repeats every 10.4 Å.", "In the compound the chemical potential of Hf is at most its element's, and wherever it is lower, the vacancy costs less by as much.", "Only the neutral defect was calculated, though in a crystal with a gap a charged one may cost less.", "The values leave out spin–orbit coupling.", "The remaining notes are on the crystal's structure and ground state.", "The gap in r²SCAN is typically 20 to 30% too narrow, by our tests."], "caution": "Some of these results are doubtful; see the notes after them.", "values": {"formation_energy_with_its_atom_put_in_its_element_eV": 15.14, "the_same_with_no_atom_moved_eV": 18.39, "element_as": "hcp Hf (space group P6_3/mmc)", "change_of_net_moment_muB": 2.0}, "structure": {"cell": {"a": 3.589, "c": 5.215}, "sites": [["Hf", "1a", 0, 0, 0], ["Zr", "1c", 0.5, 0.5, 0.5], ["O", "2g", 0, 0.5, 0.1951], ["O", "2g", 0, 0.5, 0.6979]], "relaxed_in": "r²SCAN", "starting_structure": "an ordered model of a disordered alloy, made by putting other elements into a structure from the Materials Project or the Crystallography Open Database and relaxing it with the learned potential PET-OMat"}, "ground_state": {"method": "r²SCAN", "program": "dft", "energy_above_hull_meV_per_atom": 38, "magnetic_order": "none"}, "notes_on_the_results": {"notes": ["Relaxing moves the nearest atoms: 8 O by between 1.06 Å inwards and 0.38 Å outwards. The distances that shorten by 0.4 Å or more, to under 3.6 Å, are 1 O–O from 3.25 to 1.20 Å, 4 O–O from 3.59 to 2.99 Å, 2 O–O from 3.59 to 3.13 Å and 2 O–O from 4.43 to 3.43 Å.", "The crystal's gap in r²SCAN is 4.85 eV, and the vacancy leaves 2.0 empty states in it, about 2.1 eV above the valence band. Further empty levels lie down to about 0.2 eV under the conduction band.", "Many real oxides, nitrides and halides trap a hole on one or two anions beside a cation's vacancy, and a functional without exact exchange tends to spread it. So such a vacancy's empty levels may lie much deeper in the gap, and nothing here shows that it is a shallow acceptor.", "One Hf lies 7.2 Å away, about as far as the supercell reaches, yet its bond to one O, which is 5.6 Å from the defect, goes from 2.39 to 2.63 Å. So the distortion may be that of the defect and its copies together, and a lone one's may differ. A learned potential (PET-OMat) gave DFT its first guess. It also pushed the atoms around this vacancy to look for other minima, and the lowest that it reached in that way led DFT to the form that counts. Such a search can miss a still lower one. Six further starting structures for DFT had a new bond or two between the vacancy's anions. Those gave no clearly lower form. Also relaxed: the same site from a starting structure with bonded anions, 0.35 eV higher (its largest move is O's 2.11 Å and its shortest new contact is O–O at 1.22 Å); the same site from a starting structure with bonded anions, 0.42 eV higher (its largest move is O's 1.30 Å and its shortest new contact is O–O at 1.20 Å); the same site from a starting structure with bonded anions, 0.72 eV higher (its largest move is O's 1.18 Å, its shortest new contact is O–O at 1.46 Å and its highest filled level lies about 0.8 eV above the valence band); the same site from a starting structure with bonded anions, 0.75 eV higher; the same site from a starting structure with bonded anions, 1.41 eV higher; the same site from the undistorted crystal, 2.08 eV higher."]}, "run_times": {"this_property": ["The learned potential PET-OMat, relaxations of a supercell with a vacancy (95 atoms, 1 defect position): 2.8 min on 16 vCPUs (AMD EPYC).", "r²SCAN relaxation in a fixed cell, 14 runs (2×2×2 k-mesh): from 46 s (95 atoms, 9 steps) to 4.9 min (95 atoms, spin-polarised, 15 steps) on 16 vCPUs (AMD EPYC), summing to 29 min.", "r²SCAN single point, 22 runs (95 atoms, spin-polarised): from 44 s to 4.5 min (both of those: 2×2×2 k-mesh) on 16 vCPUs (AMD EPYC), summing to 30 min.", "r²SCAN single point, 2 runs (6 atoms): 6 s (128 k-points) and 8 s (432 k-points) on 4 vCPUs (AMD EPYC).", "r²SCAN single point, 4 runs (95 atoms, 2×2×2 k-mesh, spin-polarised): 2.3 to 3.9 min each on 16 vCPUs (AMD EPYC), summing to 13 min.", "Together these used 20 vCPU-hours.", "Its runs, timed or not, include those on the perfect crystal, but not any shared ones behind its element's energy."]}}